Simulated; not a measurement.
{"formula": "K6HgBr8", "space_group": "R-3", "property": "relaxed structure and formation energy", "method": {"name": "r²SCAN+rVV10", "program": "dft"}, "notes": ["A learned potential took the relaxation's first steps, and DFT finished it. No distortion of lower symmetry was looked for, except any that an order of spins or orbitals brings, so the crystal may be unstable against one.", "The values with spin–orbit coupling rest on a further run, with no atom moved. All the others leave it out.", "The hull is built from a list of measured and predicted phases of these elements, in the same method. Most of those were relaxed by a learned potential and then loosely by DFT, which in a few left the potential's cell as it was.", "A label such as Br1 counts that element's sites, in the structure's order.", "The formation energy is relative to bcc K, solid Hg and solid Br₂.", "Our list of phases has no other structure of this formula, so none was compared.", "The gap of a halide in r²SCAN+rVV10 is typically 25 to 35% too narrow, by our tests."], "values": {"formation_energy_eV_per_atom": -1.663, "energy_above_hull_meV_per_atom": 40, "cohesive_energy_eV_per_atom": 2.87, "band_gap_eV": 2.8, "gap_is_direct": false, "least_direct_gap_eV": 2.83, "density_g_per_cm3": 3.57, "volume_Å3_per_atom": 33.31, "magnetic_order": "none", "formation_energy_with_spin_orbit_eV_per_atom": -1.659, "band_gap_with_spin_orbit_eV": 2.72, "least_direct_gap_with_spin_orbit_eV": 2.72, "dimensions_of_bonding": 3, "is_polar": false, "nearest_neighbours_Å": {"Hg–Br": 2.85, "K–Br": 3.26}, "neighbours": {"K": "7 Br at 3.26 to 3.48 Å", "Hg": "6 Br at 2.85 Å [HgBr₆ octahedron]", "Br1": "6 K (3 at 3.26 and 3 at 3.34 Å)", "Br2": "1 Hg at 2.85 Å and 5 K at 3.26 to 3.48 Å"}, "shortest_distances_of_other_pairs_Å": {"K–K": 3.63}, "lowest_mixture_of_other_formulas": [{"formula": "K4HgBr6", "space_group": "P4/mnc", "share_of_atoms": 0.733, "formation_energy_eV_per_atom": -1.602, "structure_is_by_analogy": true}, {"formula": "KBr", "space_group": "Fm-3m", "share_of_atoms": 0.267, "formation_energy_eV_per_atom": -1.979, "structure_is_from": "the Materials Project"}], "energy_above_that_mixture_meV_per_atom": 40}, "structure": {"cell": {"a": 9.537, "c": 19.033}, "sites": [["K", "18f", 0.0166, 0.4003, 0.9218], ["Hg", "3a", 0, 0, 0], ["Br", "6c", 0, 0, 0.3418], ["Br", "18f", 0.0094, 0.2485, 0.0862]], "relaxed_in": "r²SCAN+rVV10", "before_relaxation": {"source": "a calculated one from the Alexandria database", "space_group": "R-3", "cell": {"a": 9.779, "c": 19.517}, "sites": [["K", "18f", 0.0198, 0.3984, 0.9219], ["Hg", "3a", 0, 0, 0], ["Br", "6c", 0, 0, 0.3411], ["Br", "18f", 0.012, 0.2474, 0.0857]]}}, "notes_on_the_results": {"notes": ["No moments survive from a start with parallel spins.", "The band gap is indirect, from a point near k = (0.3, −0.25, 0.21) to Γ. At their nearest, the two edges' k-points lie 0.22 Å⁻¹ apart. The least direct gap lies at Γ. Here k is in the reciprocal axes of the conventional cell."], "on_the_method": {"known_error": "On compounds with a large volume per atom in our tests, it missed measured formation enthalpies by 0.06 eV per atom and volumes by 1.7% on average. Its competing phases and elements may have used any of our builds. Put on one zero, their energies agreed within 0.13 meV per atom in nine of ten, but about one magnetic run in fifty ended in another state."}}, "run_times": {"relaxation_and_ground_state": ["The learned potential PET-MAD, first guess at the structure, which DFT may not use (15 atoms): 12 s on 4 vCPUs (Intel Xeon).", "r²SCAN+rVV10 single point, 2 runs (15 atoms): 10 s (16 k-points) and 18 s (3×3×3 k-mesh, spin-polarised) on 4 vCPUs (Intel Xeon).", "r²SCAN+rVV10 single point (15 atoms, 80 k-points): 11 s on 16 vCPUs (Intel Xeon).", "r²SCAN+rVV10 relaxation (15 atoms, 3×3×3 k-mesh, 5 steps): 8 s on 16 vCPUs (Intel Xeon).", "r²SCAN+rVV10 single point with band energies, 3 runs (15 atoms, 3×3×3 k-mesh): from 4 s (bands at 33 k-points) to 9 s (bands at 30 k-points) on 16 vCPUs, summing to 18 s.", "r²SCAN+rVV10+SOC single point with band energies (15 atoms, 16 k-points, bands at 11 k-points): 7 s on 16 vCPUs (AMD EPYC).", "Together these used 14 vCPU-minutes."]}}